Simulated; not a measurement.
{"reaction": "ZrCl2(OH)2 → ZrCl(OH)2 + Cl", "what": "Loss of Cl from dichlorodihydroxozirconium as a radical, in the gas", "ligands": {"OH": "hydroxo"}, "about": "Each species is calculated as one uncharged molecule in vacuum, in its lowest form found, whatever its form in a real solid, liquid or vapour. Molecules are chosen to fill series, and some have never been made.", "series": ["Loss of Cl from MCl2(OH)2 as a radical, in the gas", "Loss of X from Zr(OH)2X2 as a radical, in the gas", "Loss of Cl from ZrCl2Z2 as a radical, in the gas", "Loss of Cl from ZrClₙ(OH)₄₋ₙ as a radical, in the gas"], "method": {"program": "The DFT code, in Gaussian basis sets, with all electrons and scalar relativity (X2C).", "structures": "Shapes, conformers and spins were searched with the learned potential OrbMol-v2. The lowest few of each spin were then relaxed in PBE0-D3(BJ), which also gave the harmonic vibrations. That used x2c-TZVPPall on C and H, and the energies' basis on other atoms.", "energies": "Single points on those structures, each with a search for lower electronic states, in x2c-TZVPPall (quadruple zeta from K on) with added diffuse functions, and with no counterpoise correction. Open shells are unrestricted, and so is a singlet where that lowers it. Each species has the spin that is lowest in ωB97M-V, which is the main method. ωB97M(2) is a double hybrid. Its second-order term can fail badly for a partly filled d shell, above all in the first row.", "CCSD(T)": "On restricted Hartree–Fock orbitals, in x2c-TZVPPall, plus MP2's change on going to x2c-QZVPPall with added diffuse functions. Hf to Hg instead have cc-pwCVTZ-PP and cc-pwCVQZ-PP, with core potentials. The valence is correlated, with any shells just under it, and the rest is frozen. It isn't extrapolated to a complete basis.", "thermal_terms": "An ideal gas at 1 bar, of rigid rotors with PBE0-D3(BJ)'s unscaled harmonic vibrations. The entropy of modes under about 100 cm⁻¹ is damped by Grimme's formula. Only one conformer counts, so entropies and free energies of floppy molecules are rough. All the methods share these terms, and the spin–orbit shift.", "charges_and_bond_orders": "Intrinsic charges and spin populations come from the DFT code's own form of intrinsic atomic orbitals, and bond orders are Wiberg–Mayer indices in similar orbitals.", "spin_orbit_coupling": "Its shift is that of self-consistent two-component PBE0, in a triple-zeta basis with spin–orbit core potentials on heavy atoms. A light degenerate radical has its first-order lowering instead, and a free F, Cl or Br atom has its hydride's shift plus that lowering (an atom's from the DFT code's built-in PBE atom)."}, "check_against_measurements": "This reaction counts as unchecked, as the check had too few cases like it. On 30 measured transition metals' bond enthalpies (nearly all to F, Cl or methyl, and none of them to Zr or Hf), ωB97M-V is off by a mean of 18 kJ/mol (4.8%), and passes the marks that were set beforehand.", "check_of_the_search": "Of 139 random reactions that were searched again, with 2.5 times the effort and other random starts, 0 of 263 species and 2 of 32 saddles came out over 4 kJ/mol lower. The largest fall in a barrier was 41 kJ/mol (13%). The reaction enthalpies moved by a mean of 0.1 kJ/mol (0.04%). That leaves out 1 whose repeat hadn't ended.", "products_less_reactants": {"enthalpy_at_298_K_kJ_per_mol": {"ωB97M-V": 490.6, "PBE0-D3(BJ)": 486.4, "r²SCAN-D4": 492.4, "ωB97M(2)": 486.9, "CCSD(T)": 483.5}, "agreement": "The 5 values agree on its sign. They span 9 kJ/mol, or 2% of ωB97M-V's.", "its_parts_kJ_per_mol": {"ωB97M-V electronic energy": 496.1, "spin–orbit shift": -3.7, "PBE0-D3(BJ) zero-point energy": -3.1, "heating to 298 K": 1.4}, "PBE0-D3(BJ)_entropy_at_298_K_J_per_mol_K": 130, "ωB97M-V_Gibbs_energy_at_1_bar_kJ_per_mol": {"298 K": 452, "500 K": 426, "700 K": 400}, "D3(BJ)_dispersion's_part_of_PBE0's_value_kJ_per_mol": 6.3}, "the_broken_bond_in_PBE0-D3(BJ)": {"ligand": "Cl", "distances_Å": {"Zr–Cl": 2.359}, "bond_order": 0.94, "relaxed_force_constant_N_per_m": 220, "ligand's_intrinsic_charge_e": -0.41, "ligand's_Bader_charge_e": -0.66, "electronic_energy_to_part_the_unrelaxed_fragments_kJ_per_mol": 518, "their_relaxation_afterwards_kJ_per_mol": {"the rest": -27, "the ligand": 0}}, "ceilings_on_the_rate": {"method": "A rough ceiling, as no path was searched: the equilibrium constant, times the rate at which the two products would rejoin if every collision of hard spheres 5 Å across did so, and at most kT/h. A barrier to rejoining, a change of spin or the need to line up makes the real rate lower, perhaps by powers of ten. It's the forward rate alone, in the high-pressure limit, so a small molecule at a reactor's pressure can be far slower, and a surface far faster. The rates aren't checked against measurements, and an error of 10 kJ/mol changes one 8-fold at 300 °C. The methods share their entropies, whose error can be tenfold too, and isn't in the spread.", "200 °C": {"log10_of_the_rate_per_s": {"ωB97M-V": -37.5, "PBE0-D3(BJ)": -37.0, "r²SCAN-D4": -37.7, "ωB97M(2)": -37.1, "CCSD(T)": -36.7}, "spread_across_methods_in_powers_of_ten": 1.0, "in_ωB97M-V": {"set_by": "the products' parting", "ΔH_kJ_per_mol": 490, "log10_of_the_prefactor_of_exp(−ΔH/RT)_per_s": 16.6}}, "300 °C": {"log10_of_the_rate_per_s": {"ωB97M-V": -28.1, "PBE0-D3(BJ)": -27.7, "r²SCAN-D4": -28.3, "ωB97M(2)": -27.8, "CCSD(T)": -27.5}, "spread_across_methods_in_powers_of_ten": 0.8, "in_ωB97M-V": {"set_by": "the products' parting", "ΔH_kJ_per_mol": 490, "log10_of_the_prefactor_of_exp(−ΔH/RT)_per_s": 16.6}}, "400 °C": {"log10_of_the_rate_per_s": {"ωB97M-V": -21.5, "PBE0-D3(BJ)": -21.2, "r²SCAN-D4": -21.6, "ωB97M(2)": -21.2, "CCSD(T)": -20.9}, "spread_across_methods_in_powers_of_ten": 0.7, "in_ωB97M-V": {"set_by": "the products' parting", "ΔH_kJ_per_mol": 490, "log10_of_the_prefactor_of_exp(−ΔH/RT)_per_s": 16.5}}}, "species": [{"species": "ZrCl2(OH)2", "name": "dichlorodihydroxozirconium", "formula": "H2Cl2O2Zr", "spin": "singlet", "starts_relaxed": {"by the learned potential": 32, "by DFT, until clearly higher": 3}, "in_PBE0-D3(BJ)": {"bonds_to_the_centre": [{"ligand": "Cl", "count": 2, "distances_Å": {"Zr–Cl": 2.359}, "bond_order": 0.94, "relaxed_force_constant_N_per_m": 220, "ligand's_intrinsic_charge_e": -0.41}, {"ligand": "OH", "count": 2, "distances_Å": {"Zr–O": 1.891}, "bond_order": 1.09, "relaxed_force_constant_N_per_m": 382, "ligand's_intrinsic_charge_e": -0.34}], "angles_degrees": {"Cl–Zr–Cl": [110], "Cl–Zr–O": [109], "O–Zr–O": [111]}, "centre's_charge_e": {"intrinsic": 1.5, "Bader": 2.56}, "dipole_moment_D": 3.95, "highest_filled_level_eV": -8.94, "orbital_gap_eV": 7.64, "zero_point_energy_kJ_per_mol": 70.7, "entropy_at_298_K_J_per_mol_K": 393, "strongest_harmonic_infrared_bands_[cm⁻¹,km/mol]": [[254, 230], [407, 165], [731, 206], [742, 154], [4003, 622]], "atoms_Å": "Zr 0.000 0.000 0.000; Cl 2.286 -0.582 -0.055; Cl -0.377 1.965 -1.248; O -0.516 0.305 1.793; H -0.879 0.335 2.673; O -1.013 -1.409 -0.752; H -1.594 -2.126 -0.985"}}, {"species": "ZrCl(OH)2", "name": "chlorodihydroxozirconium", "formula": "H2ClO2Zr", "spin": "doublet", "⟨S²⟩_in_ωB97M-V": 0.751, "starts_relaxed": {"by the learned potential": 32, "by DFT, until clearly higher": 5}, "in_PBE0-D3(BJ)": {"bonds_to_the_centre": [{"ligand": "Cl", "count": 1, "distances_Å": {"Zr–Cl": 2.373}, "bond_order": 0.9, "relaxed_force_constant_N_per_m": 205, "ligand's_intrinsic_charge_e": -0.46}, {"ligand": "OH", "count": 2, "distances_Å": {"Zr–O": 1.906}, "bond_order": 1.06, "relaxed_force_constant_N_per_m": 403, "ligand's_intrinsic_charge_e": -0.38}], "angles_degrees": {"Cl–Zr–O": [120], "O–Zr–O": [120]}, "centre's_charge_e": {"intrinsic": 1.21, "Bader": 2.05}, "centre's_intrinsic_spin_population": 1.04, "dipole_moment_D": 3.37, "highest_filled_level_eV": -5.12, "orbital_gap_eV": 3.49, "zero_point_energy_kJ_per_mol": 67.6, "entropy_at_298_K_J_per_mol_K": 358, "strongest_harmonic_infrared_bands_[cm⁻¹,km/mol]": [[157, 88], [276, 202], [368, 178], [713, 336], [4005, 500]], "atoms_Å": "Zr 0.000 0.000 0.000; Cl -2.238 -0.207 -0.761; O 0.440 -0.445 1.800; H 0.736 -0.645 2.682; O 1.366 0.611 -1.180; H 2.097 0.908 -1.713"}}, {"species": "Cl", "name": "chlorine atom", "formula": "Cl", "smiles": "[Cl]", "spin": "doublet", "⟨S²⟩_in_ωB97M-V": 0.752}], "run_times": ["search over shapes, conformers and spins, with the learned potential OrbMol-v2, 2 runs (6 to 7 atoms): 30 to 31 s each on 4 vCPUs (AMD EPYC).", "PBE0-D3(BJ) relaxations and vibrations, in the DFT code, 3 runs (1 to 7 atoms): 5 to 672 s each on 4 vCPUs (AMD EPYC, Intel Xeon).", "single points in four functionals, with PBE0's charges and bond orders, in the DFT code, 3 runs (1 to 7 atoms): 7 to 119 s each on 4 vCPUs (AMD EPYC, Intel Xeon).", "PBE0 single points without and with spin–orbit coupling, in the DFT code, 3 runs (2 to 7 atoms): 3 to 42 s each on 4 vCPUs (AMD EPYC).", "CCSD(T) in a triple-zeta basis, and MP2 in a quadruple-zeta one, in the DFT code, 2 runs (6 to 7 atoms): 56 to 120 s each on 8 vCPUs (AMD EPYC).", "CCSD(T) in a triple-zeta basis, and MP2 in a quadruple-zeta one, in the DFT code (1 atoms): 4 s on 4 vCPUs (AMD EPYC).", "PBE0-D3(BJ) single points of the two unrelaxed fragments, in the DFT code (6 atoms): 13 s on 4 vCPUs (AMD EPYC)."]}